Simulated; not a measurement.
{"material": "amorphous Fe₇₉B₁₄W₇", "nominal_atomic_percent": {"B": 14.0, "Fe": 79.0, "W": 7.0}, "how_its_cells_were_made": "The learned potential PET-OMat-S 1.0 cooled 4 melts of about 100 atoms (starting temperature 2300 to 2600 K) at 64 to 71 K/ps, with its pressure corrected to DFT's, to 45% of their starting temperature, and then to 300 K in a few ps. VASP, in r²SCAN at one k-point, with collinear spin from a ferromagnetic start, then relaxed each glass's atoms and volume at 0 K. So fast a quench leaves more disorder than a real glass has, and the composition may really crystallise or unmix.", "cell": "Number 2 of 4. One cell's values scatter about the glass's.", "atoms_in_the_cell": {"B": 14, "Fe": 79, "W": 7}, "structure": {"method": "A learned potential's quench, relaxed in r²SCAN by VASP.", "cubic_cell_side_angstrom": 10.407, "positions_angstrom": {"B": [[4.14, 9.67, 8.44], [8.48, 8.83, 8.31], [6.72, 0.8, 10.17], [8.73, 1.73, 5.88], [6.48, 6.27, 0.1], [2.26, 8.66, 1.81], [1.47, 3.32, 2.02], [3.17, 2.46, 4.75], [9.82, 3.28, 8.88], [4.26, 2.81, 0.63], [10.29, 2.48, 5.18], [8.92, 10.38, 3.19], [1.31, 0.19, 6.58], [1.64, 5.23, 7.41]], "Fe": [[6.27, 9.4, 0.77], [4.98, 0.84, 1.65], [9.16, 8.53, 6.29], [4.47, 8.75, 2.31], [0.63, 9.62, 3.09], [5.19, 4.64, 10.03], [0.21, 1.37, 9.57], [6.91, 7.38, 2.19], [4.17, 1.96, 6.6], [6.32, 2.75, 0.5], [2.74, 6.62, 2.55], [2.77, 6.75, 5.88], [3.82, 3.06, 8.93], [10.12, 8.02, 9.68], [6.33, 2.48, 3.03], [5.53, 4.06, 7.49], [8.8, 6.74, 8.12], [2.75, 4.48, 0.63], [4.64, 0.96, 9.7], [4.72, 4.28, 2.21], [9.88, 4.7, 7.46], [6.25, 1.97, 8.41], [10.13, 0.32, 5.14], [0.04, 9.72, 8.01], [0.95, 9.76, 0.35], [7.17, 7.3, 4.7], [2.42, 7.21, 0.26], [7.65, 10.22, 5.2], [8.11, 3.02, 7.55], [7.43, 5.33, 6.68], [4.9, 6.33, 3.64], [0.17, 3.45, 0.39], [10.14, 4.03, 3.5], [0.7, 5.31, 1.73], [4.71, 6.49, 1.21], [0.81, 6.69, 4.09], [1.76, 2.19, 6.23], [0.91, 4.47, 5.62], [2.8, 8.59, 3.95], [6.85, 5.0, 1.63], [6.74, 9.75, 3.11], [5.15, 8.53, 4.91], [10.2, 1.82, 7.31], [3.41, 5.75, 8.54], [3.43, 9.56, 0.19], [8.14, 0.37, 7.52], [1.53, 3.4, 8.45], [7.72, 0.96, 1.62], [0.59, 6.94, 7.06], [8.66, 10.16, 9.95], [9.27, 6.18, 5.41], [10.21, 1.29, 1.68], [8.41, 2.12, 9.9], [2.35, 1.88, 0.48], [3.26, 4.26, 6.41], [4.77, 7.8, 9.7], [4.57, 7.94, 7.32], [5.57, 10.36, 6.64], [1.11, 2.05, 3.63], [8.6, 1.95, 3.76], [1.06, 8.74, 5.61], [6.09, 6.35, 8.41], [0.42, 7.6, 1.7], [3.3, 9.64, 6.33], [6.93, 8.16, 6.9], [8.58, 3.46, 1.71], [6.31, 9.61, 8.77], [9.15, 8.41, 3.89], [4.73, 0.69, 4.25], [4.82, 3.69, 4.65], [3.45, 2.41, 2.64], [8.86, 3.79, 5.52], [8.92, 6.22, 0.62], [8.82, 8.97, 1.56], [5.18, 6.01, 6.01], [2.33, 0.47, 4.69], [7.55, 7.84, 9.89], [8.98, 6.1, 2.96], [2.63, 0.2, 2.26]], "W": [[0.67, 5.7, 9.47], [7.84, 4.61, 9.45], [7.08, 4.74, 4.07], [2.47, 4.51, 3.71], [2.34, 0.68, 8.48], [2.23, 8.32, 8.45], [6.6, 2.22, 5.69]]}}, "density": {"method": "The volume that VASP's r²SCAN gave after the learned potential's quench.", "known_error": "Against 31 measured amorphous metals it was 3% high on average, and its root-mean-square error in a change was 9%.", "g_per_cm3": 8.62}}